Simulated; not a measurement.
{"formula": "Y2Ni4GaSn3", "space_group": "P-4m2", "property": "relaxed structure and formation energy", "method": {"name": "r²SCAN", "program": "dft", "known_error": "On alloys and other crystals with few anions or none in our tests, it missed measured formation enthalpies by 0.05 eV per atom and volumes by 1.5% on average. Its competing phases and elements may have used any of our builds. Put on one zero, their energies agreed within 0.13 meV per atom in nine of ten, but about one magnetic run in fifty ended in another state."}, "notes": ["A learned potential took the relaxation's first steps, and DFT finished it. No distortion of lower symmetry was looked for, except any that an order of spins or orbitals brings, so the crystal may be unstable against one.", "The values with spin–orbit coupling rest on a further run, with no atom moved. All the others leave it out.", "The hull is built from a list of measured and predicted phases of these elements, in the same method. Most of those were relaxed by a learned potential and then loosely by DFT, which in a few left the potential's cell as it was.", "In our tests the cohesive energies of 22 transition metals missed by 0.4 eV per atom on average, and a compound carries its elements' errors in proportion.", "The states at the Fermi level are averaged over about 0.1 eV.", "A label such as Ni1 counts that element's sites, in the structure's order.", "Our list of phases has no other structure of this formula, so none was compared.", "r²SCAN puts grey tin, the reference for Sn, about 0.1 eV per atom too far below white tin, the metal (against the real difference in Mehl et al., arXiv:2010.07168). So a metal's formation energy can be about 0.1 eV too high for each Sn atom, as our fit to measured intermetallics also finds, with a wide scatter. That changes its energy above the hull only where elemental Sn is a competing phase."], "structure": {"cell": {"a": 4.233, "c": 10.212}, "sites": [["Y", "2g", 0, 0.5, 0.2523], ["Ni", "1a", 0, 0, 0], ["Ni", "1b", 0.5, 0.5, 0], ["Ni", "2g", 0, 0.5, 0.6264], ["Ga", "1c", 0.5, 0.5, 0.5], ["Sn", "1d", 0, 0, 0.5], ["Sn", "2g", 0, 0.5, 0.8676]], "relaxed_in": "r²SCAN", "before_relaxation": {"source": "a guess, made by putting other elements into a known structure and scaling its cell", "space_group": "P-4m2", "cell": {"a": 4.248, "c": 10.225}, "sites": [["Y", "2g", 0, 0.5, 0.2487], ["Ni", "1a", 0, 0, 0], ["Ni", "1b", 0.5, 0.5, 0], ["Ni", "2g", 0, 0.5, 0.6326], ["Ga", "1c", 0.5, 0.5, 0.5], ["Sn", "1d", 0, 0, 0.5], ["Sn", "2g", 0, 0.5, 0.8715]]}}, "values": {"formation_energy_eV_per_atom": -0.53, "energy_above_hull_meV_per_atom": 24, "cohesive_energy_eV_per_atom": 4.48, "band_gap_eV": 0.0, "states_at_fermi_level_per_eV_per_atom": 0.59, "unenhanced_sommerfeld_coefficient_mJ_per_K2_per_mol_of_atoms": 1.39, "density_g_per_cm3": 7.61, "volume_Å3_per_atom": 18.3, "magnetic_order": "none", "formation_energy_with_spin_orbit_eV_per_atom": -0.53, "band_gap_with_spin_orbit_eV": 0.0, "states_at_fermi_level_with_spin_orbit_per_eV_per_atom": 0.59, "dimensions_of_bonding": 3, "is_polar": false, "nearest_neighbours_Å": {"Ni–Sn": 2.46, "Ni–Ga": 2.48, "Y–Sn": 3.23}, "neighbours": {"Y": "6 Sn (4 at 3.23 and 2 at 3.30 Å), 8 Ni (4 at 3.24 and 4 at 3.33 Å) and 2 Ga at 3.30 Å [1 more Sn at 3.93 Å]", "Ni1 and Ni2": "4 Sn at 2.51 Å, 4 Ni at 2.99 Å and 4 Y at 3.33 Å", "Ni3": "3 Sn (1 at 2.46 and 2 at 2.48 Å), 2 Ga at 2.48 Å and 4 Y at 3.24 Å", "Ga": "4 Ni at 2.48 Å, 4 Sn at 2.99 Å and 4 Y at 3.30 Å [distorted cuboctahedron]", "Sn1": "4 Ni at 2.48 Å, 4 Ga at 2.99 Å and 4 Y at 3.30 Å [distorted cuboctahedron]", "Sn2": "5 Ni (1 at 2.46 and 4 at 2.51 Å) and 4 Y at 3.23 Å"}, "lowest_mixture_of_other_formulas": [{"formula": "YNiSn", "space_group": "Pnma", "share_of_atoms": 0.439, "formation_energy_eV_per_atom": -0.708, "structure_is_from": "the Materials Project"}, {"formula": "Ni13Ga9", "space_group": "C2/m", "share_of_atoms": 0.244, "formation_energy_eV_per_atom": -0.376, "structure_is_from": "the Materials Project"}, {"formula": "YNiSn2", "space_group": "Pnma", "share_of_atoms": 0.215, "formation_energy_eV_per_atom": -0.6, "structure_is_from": "the Materials Project"}, {"formula": "Ni6Sn5", "space_group": "C2/c", "share_of_atoms": 0.102, "formation_energy_eV_per_atom": -0.226, "structure_is_from": "our own calculations"}], "energy_above_that_mixture_meV_per_atom": 24}, "notes_on_the_results": {"notes": ["The formation energy is relative to hcp Y (ferromagnetic in r²SCAN, unlike the real metal; the moments lower that metal by about 40 meV per Y atom), ferromagnetic fcc Ni, α-Ga and grey Sn.", "No lower state came from starting with parallel or opposed spins."]}, "run_times": {"relaxation_and_ground_state": ["The learned potential PET-OMat, first guess at the structure, which DFT may not use (10 atoms): 8 s on 4 vCPUs (Intel Xeon).", "r²SCAN single point, 9 runs (10 atoms): from 12 s (196 k-points, light settings) to 34 s (196 k-points, spin-polarised, light settings) on 4 vCPUs, summing to 3.4 min.", "r²SCAN single point, 3 runs (20 atoms, spin-polarised, light settings): from 44 s (98 k-points) to 51 s (128 k-points) on 16 vCPUs (Intel Xeon), summing to 2.4 min.", "r²SCAN relaxation (10 atoms, 196 k-points, 6 steps): 33 s on 4 vCPUs (AMD EPYC).", "r²SCAN relaxation (10 atoms, 486 k-points, 4 steps): 15 s on 16 vCPUs (AMD EPYC).", "r²SCAN single point with band energies (10 atoms, 256 k-points, bands at 126 k-points): 10 s on 16 vCPUs (AMD EPYC).", "r²SCAN single point with density of states (10 atoms, 147 k-points, 1,176-point k-mesh for the density of states): 65 s on 4 vCPUs (Intel Xeon).", "r²SCAN+SOC single point with density of states (10 atoms, 147 k-points, 1,176-point k-mesh for the density of states): 39 s on 16 vCPUs (Intel Xeon).", "Together these used 76 vCPU-minutes."]}}